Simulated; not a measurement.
{"film": "amorphous In–Ga–Zn oxide (In:Ga:Zn = 1:3:2)", "defect": "an oxygen vacancy", "method": "Plane-wave PAW DFT in VASP 6.6.1, with the potentials In_d, Ga_d_GW, Zn, O and H, at 450 eV, in a periodic amorphous cell of about 72 metal atoms, made self-consistent at the one k-point (¼, ¼, ¼). Each run begins with a rough one in PBEsol, which in a charged cell gives a BRMIX warning, as it starts from neutral atoms. Every run is a single point at a structure that r²SCAN relaxed in our DFT code, in a cell that a learned potential had quenched. A defect's structure is a minimum from a search about one site. It needn't be the lowest there, nor its charge the stable one. The cell has one defect for about 100 O, and a uniform background cancels any charge. Its O are matched to the perfect film's by the least movement, which also names any vacant site, and a distance from the defect is from the nearest of that site and its H. The O K edge is the absorption of X-rays by one O's 1s electron, in the dipole approximation, as the mean of three polarisations. The cell is made self-consistent, without spin, with a whole 1s electron or half of one taken from that O and from the cell, in the meta-GGA r²SCAN or LAK. With that density held, the empty levels are found at four special k-points. A line's energy is its level, plus the cost in total energy of the whole hole in the same functional, plus one constant for each method, which puts crystalline ZnO's highest peak at 537.6 eV, the median of seven published spectra, which span 1.1 eV. Lines are Gaussians, 1 eV wide at half height, and there are no vibrations or excitations of a second electron. Everything is for 528 to 548 eV. The edge is where the cross-section first reaches 0.25 Mb, the mean energy is weighted by it, and a peak is a maximum that stands out by 3% of the highest. An initial-state shift is the depth of r²SCAN's 1s level with no hole, less the mean in the perfect cell. For that, the levels of the half of the atoms that lie furthest from the defect are aligned with the perfect cell's. The O is the hydroxyl's, or at a vacancy the one within 4 Å whose level the vacancy changes most, up or down. It's compared with the O at the same site of the perfect film. A film's spectrum would be the mean over all its O. In, Ga and Zn count as bonded to O within 2.65, 2.35 and 2.5 Å, and to H within 2.45, 2.2 and 2.25, and H to O within 1.3.", "film's_making": "The film is modelled by 8 cubic, periodic and stoichiometric cells of 168 atoms, with no surface and no hydrogen of their own. A learned potential cooled each from a melt, at 10 K/ps from 1,900 to 700 K, at no pressure. r²SCAN relaxed the cells to zero pressure, though a cube keeps a shear stress of about 1 GPa, and aged them: it put a vacancy (neutral, and +2) or a proton at each O, or a hydride beside each metal atom, relaxed, undid that and relaxed again, and kept any form that was over 0.04 eV lower with no O–O or metal–metal bond. A wider search can still find lower ones. A sputtered or ALD film isn't made so, and its structure may differ.", "known_errors": "At three sites in r²SCAN with a whole hole, a 3×3×3 mesh in place of the four k-points changed the cross-section by 1% on average, and moved the edge and peaks by at most 0.1 eV, though a faint peak can come or go. No larger cell was tried, and no second code has repeated a spectrum.", "lab_check": "Six measured peaks of crystalline β-Ga₂O₃, In₂O₃ and Mg(OH)₂ were compared with our nearest ones. On the scale that we had fixed beforehand, from the highest peaks of ZnO and MgO, r²SCAN's with a whole hole were 1.0 eV off on average, or 30% of the peaks' spacing, which misses our bar of 15%. That matched different peaks of MgO, so after seeing the spectra we set the scale here on ZnO alone. On it the miss is 0.5 eV (15%) with a whole hole in either functional, which is no fresh test. Half a hole does as well on the oxides, but gives no separate first peak in the hydroxide. The heights weren't checked, and we found no measured spectrum of a film like these or of a defect.", "series": "O K edges: oxygen vacancies in amorphous In–Ga–Zn oxide (In:Ga:Zn = 1:3:2)", "cell": {"name": "cell 8, site 94", "atoms_with_no_defect": "In12 Ga36 Zn24 O96", "side_Å": 12.84, "film's_density_g/cm³": 5.48}, "charge": "0", "metals_about_the_vacant_site_in_the_perfect_film": "InGa2", "atoms_within_4_Å_of_the_defect_or_described_below,_by_their_numbers_in_this_cell,_xyz_in_Å": "the vacant site: 0.00 0.00 0.00; Ga 25: -0.21 1.48 0.50; Ga 43: 1.75 0.08 0.12; O 83: -2.00 1.17 -0.39; In 1: -1.47 -0.38 -1.97; O 164: -0.10 2.22 -1.52; O 161: -0.88 -1.71 1.98; O 79: 2.19 -1.56 -0.62; O 132: -0.95 1.48 2.23; O 152: -0.73 -2.42 -1.47; O 124: 0.37 -0.26 -2.92; Ga 47: -1.77 -0.15 2.47; O 106: 2.63 1.43 -0.88; Zn 49: -1.28 -2.85 0.46; Zn 56: 1.39 1.34 -2.51; O 92: 0.80 3.08 0.80; Zn 52: 1.21 -2.05 -2.28; O 165: 2.88 0.52 1.61; O 100: -3.36 -0.75 -1.25; Ga 34: -1.93 2.82 -1.50; Ga 30: -3.79 0.67 0.14", "O": "atom 83", "is": "the most changed O within 4 Å", "neighbours_(and_how_many_O_each_metal_has)": "Ga at 1.93 Å (5 O), Ga at 1.99 Å (5 O), Ga at 2.03 Å (4 O), In at 2.28 Å (5 O)", "from_the_defect_Å": 2.35, "in_the_perfect_film": "Ga at 1.88 Å (5 O), Ga at 1.92 Å (5 O), Ga at 1.93 Å (5 O), In at 2.39 Å (6 O)", "moved_from_there_Å": 0.34, "initial-state_shift_in_r²SCAN_eV": 0.5, "of_which_the_change_from_the_perfect_film_eV": 0.46, "absorption_in_the_perfect_film": {"cross-section_in_Mb_at_every_0.5_eV_from_528_eV": {"r²SCAN, whole hole": "0.00 0.00 0.00 0.00 0.00 0.00 0.00 0.02 0.07 0.17 0.34 0.62 1.03 1.26 1.10 0.77 0.62 0.56 0.55 0.61 0.66 0.66 0.59 0.52 0.56 0.63 0.69 0.76 0.75 0.76 0.84 0.86 0.76 0.58 0.44 0.40 0.38 0.37 0.35 0.31 0.30", "r²SCAN, half a hole": "0.00 0.00 0.00 0.00 0.00 0.00 0.02 0.05 0.11 0.20 0.31 0.52 0.90 1.16 1.09 0.93 0.78 0.66 0.65 0.67 0.69 0.70 0.62 0.59 0.62 0.69 0.81 0.87 0.86 0.88 0.95 1.06 1.04 0.78 0.61 0.54 0.51 0.47 0.41 0.38 0.38", "LAK, whole hole": "0.00 0.00 0.00 0.00 0.00 0.00 0.00 0.02 0.08 0.19 0.36 0.65 1.04 1.19 0.96 0.70 0.61 0.57 0.55 0.59 0.63 0.62 0.55 0.49 0.53 0.60 0.65 0.71 0.72 0.73 0.79 0.83 0.77 0.60 0.44 0.40 0.38 0.37 0.33 0.30 0.29"}, "peaks_in_eV_(and_Mb)": {"r²SCAN, whole hole": "534.5 (1.26), 538.2 (0.66), 543.3 (0.86)", "r²SCAN, half a hole": "534.6 (1.17), 538.3 (0.71), 543.7 (1.09)", "LAK, whole hole": "534.4 (1.19), 538.1 (0.63), 543.5 (0.83)"}, "edge_eV": {"r²SCAN, whole hole": 532.75, "r²SCAN, half a hole": 532.74, "LAK, whole hole": 532.69}, "mean_energy_eV": {"r²SCAN, whole hole": 539.52, "r²SCAN, half a hole": 539.9, "LAK, whole hole": 539.52}}, "absorption_with_the_defect": {"cross-section_in_Mb_at_every_0.5_eV_from_528_eV": {"r²SCAN, whole hole": "0.00 0.00 0.00 0.00 0.00 0.00 0.01 0.06 0.18 0.37 0.62 0.95 1.15 1.18 1.06 0.85 0.76 0.71 0.62 0.60 0.57 0.49 0.43 0.40 0.40 0.42 0.44 0.49 0.55 0.63 0.70 0.71 0.65 0.54 0.49 0.48 0.48 0.45 0.41 0.39 0.36", "r²SCAN, half a hole": "0.00 0.00 0.00 0.00 0.00 0.01 0.03 0.12 0.27 0.42 0.60 0.81 1.07 1.26 1.12 1.01 0.99 0.90 0.81 0.75 0.67 0.60 0.52 0.50 0.50 0.52 0.54 0.55 0.59 0.70 0.78 0.82 0.77 0.66 0.61 0.61 0.58 0.53 0.49 0.44 0.40", "LAK, whole hole": "0.00 0.00 0.00 0.00 0.00 0.00 0.01 0.08 0.21 0.40 0.66 0.95 1.09 1.08 0.97 0.83 0.77 0.70 0.60 0.57 0.53 0.46 0.41 0.38 0.37 0.38 0.41 0.47 0.53 0.60 0.66 0.69 0.64 0.54 0.49 0.48 0.47 0.44 0.41 0.38 0.34"}, "peaks_in_eV_(and_Mb)": {"r²SCAN, whole hole": "534.3 (1.18), 543.3 (0.72)", "r²SCAN, half a hole": "534.5 (1.26), 543.5 (0.82)", "LAK, whole hole": "534.2 (1.10), 543.4 (0.69)"}, "edge_eV": {"r²SCAN, whole hole": 532.19, "r²SCAN, half a hole": 531.94, "LAK, whole hole": 532.11}, "mean_energy_eV": {"r²SCAN, whole hole": 539.11, "r²SCAN, half a hole": 539.27, "LAK, whole hole": 539.09}}, "change_from_the_perfect_film_eV": {"edge": {"r²SCAN, whole hole": -0.56, "r²SCAN, half a hole": -0.8, "LAK, whole hole": -0.58}, "mean energy": {"r²SCAN, whole hole": -0.41, "r²SCAN, half a hole": -0.63, "LAK, whole hole": -0.42}}, "run_times": ["r²SCAN ground state, with core levels and field gradients, in VASP, 2 runs (167 to 168 atoms): 668 to 898 s each on 16 vCPUs (Intel Xeon).", "r²SCAN single point with a core hole, and its absorption at that density, in VASP, 2 runs (167 to 168 atoms): 2,757 to 3,172 s each on 16 vCPUs (AMD EPYC, Intel Xeon).", "r²SCAN single point with half a core hole, and its absorption at that density, in VASP, 2 runs (167 to 168 atoms): 2,258 to 2,503 s each on 16 vCPUs (AMD EPYC, Intel Xeon).", "LAK single point with a core hole, and its absorption at that density, in VASP, 2 runs (167 to 168 atoms): 2,571 to 3,313 s each on 16 vCPUs (AMD EPYC).", "LAK ground state, with core levels and field gradients, in VASP, 2 runs (167 to 168 atoms): 727 to 805 s each on 16 vCPUs (AMD EPYC, Intel Xeon)."]}